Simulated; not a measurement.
{"formula": "Ba2SrIn", "space_group": "P4mm", "property": "magnetic ground state among collinear orders", "method": {"name": "r²SCAN", "program": "dft", "known_error": "On metals with no moment on V to Ni or in an f shell in our tests, it told rightly whether a magnet has a net moment or is an antiferromagnet in 4 of 7, gave moments to 7 of 18 that have no magnetic order, and made weak magnets' moments several times too large. Its competing phases and elements may have used any of our builds. Put on one zero, their energies agreed within 0.13 meV per atom in nine of ten, but about one magnetic run in fifty ended in another state."}, "notes": ["The moments are spins alone, and a site's is that within a sphere whose radius is about 0.4 of its atom's shortest bond."], "caution": "Some of these results are doubtful; see the notes after them.", "values": {"magnetic_order": "antiferromagnetic", "kind_of_order_is_decided_in_this_method": true, "net_moment_μB_per_formula_unit": 0.0, "site_moments_μB": {"Sr": [0.04, -0.04], "In": [0.15, -0.15]}}, "structure": {"cell": {"a": 4.172, "c": 11.472}, "sites": [["Ba", "1a", 0, 0, 0], ["Ba", "1b", 0.5, 0.5, 0.3355], ["Sr", "1a", 0, 0, 0.6457], ["In", "1b", 0.5, 0.5, 0.8088]], "relaxed_in": "r²SCAN", "starting_structure": "a calculated one from the Alexandria database"}, "ground_state": {"method": "r²SCAN", "program": "dft", "energy_above_hull_meV_per_atom": 49}, "notes_on_the_results": {"notes": ["By their coarse meshes of k-points, the list's energies can be several meV off.", "Spins are parallel out to 9.33 Å, and opposed in all of the In–In pairs at 11.47 Å and in none at 11.80 Å. The spins form alternating (001) layers, 11.5 Å apart. Only some starts reach its moments, and DFT often gives such a metal moments that the real one lacks, so this one's may not be real.", "This is the lowest state found from five collinear starts. The list's distances and energies, per In, are from rougher runs with fewer k-points, on the structure relaxed from parallel spins. With the two compared states relaxed and with the full k-points, this state lies 134 meV per In below the state without moments.", "This order ends lower than in the list, after a relaxation that strains the crystal by up to 2.8%."]}}